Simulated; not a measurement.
{"film": "amorphous In–Ga oxide (In:Ga = 2:1)", "defect": "a proton", "series": "Protons in whole cells of amorphous In–Ga–Zn oxides, from film to film", "method": "Plane-wave PAW DFT in our DFT code, at the one k-point (¼, ¼, ¼) and at the film's own fixed lattice. r²SCAN found the structures, with the middle of a smooth cutoff at 330 eV in the searches and then at 540 eV. HSE06, DD-PBE0 and HISS are single points at those structures, at 510 eV. DD-PBE0 has 1/ε∞ = 0.259 of exact exchange, by the film's calculated ε∞, and HISS is a double range-separated hybrid. An even number of electrons was relaxed without spin, and then tested for a lower magnetic state in r²SCAN, but not in the hybrids. \"HSE06, relaxed\" has each structure converged again in HSE06. The search alone was at the k-point (½, ½, ½). A site is named by the metals about its O in the perfect film. The proton was relaxed from three starts on every O, and from more on the lower ones, with no anneal of the film. The hydride was relaxed in holes throughout the cell, and again about the lowest. A minimum or a hop wasn't kept if its atoms that move over 0.5 Å are 20 or more, and form a chain across the cell, and so join their own images. A glass can relax for good when it's disturbed. So at low or limiting minima the defect was undone and the film relaxed, and any gain of over 0.05 eV was added back there, and at each minimum that is nearer to that film than to the first. That test can miss a gain, so a low site may still owe some of its depth to one. It can also find a gain that a form hadn't taken, which puts that form too high. At −1, H was also searched throughout the cell as a hydroxyl beside two electrons that metals trap, mostly by drawing two metals together as the O between them made way. That search was at (¼, ¼, ¼), and passed over any form whose undoing left the glass itself lower. Each such form has its own correction for images. It had no hops, so how fast it arises is unknown. Hops between those minima were then tried in rounds, the likeliest to carry the flow first, by nudged elastic bands or from guessed saddles, and each saddle was converged and relaxed down both sides. It gets the lesser of their gains, and lies no lower than either. A converged elastic band also joins its own ends, at its top, and a low one that failed to was run longer, with twice the images. A band can step over a narrow saddle or a gain, or pass through a minimum or a hop that spans the cell, and so may join its ends too low. The search paired only minima whose O lie within 3.5 Å in the perfect film, and tried at most two hops between two O. But the film can shift two O together, so a last stage also allowed pairs whose O lie further apart, and any hop that was guessed to be low. It tried those that were likely to lower the way across, in up to six rounds. The long-range barrier is the top of the lowest way that was found from a site to its own periodic image, over the cell's lowest site, without the zero-point energy. The diffusivity D is that of one defect in equilibrium on the whole periodic network, as the mean of three axes. The search aims at the lowest way in any direction, so D is often that of one channel, which repeats from cell to cell. Rates are from harmonic transition-state theory with quantum modes and no thermal expansion, times Skodje and Truhlar's tunnelling factor for a parabolic barrier. A prefactor is one saddle's rate divided by exp(−barrier/kT), so it includes the zero-point energy, which the barrier leaves out. Every method's rate has r²SCAN's prefactor, in which any other mode within 15 cm⁻¹ of zero counts as 15. The modes are the whole cell's, at the search's settings. A site's share of the time includes its vibrations' free energy, and a rate from the lowest site counts only for that site's share. Only the sites and saddles that matter most were converged at 540 eV, and have their own hybrids and modes. The rest keep the search's energies, moved as those moved on average, though a hybrid can reorder them by a few tenths of an eV. A linear fit of ours, of the hybrids' energies to interatomic distances, then picked any further minima of charge +1 that a hybrid might put under the lowest, and up to three of those were converged too. One was passed over if it lay in another relaxed film, or if its own or a neighbour's undoing showed a gain in r²SCAN, or by that fit one of over half its depth in a hybrid. No value is the fit's. It also picked saddles to converge, where their assumed heights made a hybrid's way across seem too low or too high. A step's free energy is never taken as lower than that of either end. Where unconverged minima more than halved D in that way, the weightiest were converged too. A missed hop would make D too low, and a missed deeper site too high. A real film also has rarer and deeper sites than one cell, and other defects that trap, so fewer defects should move more slowly there. A formation energy has the Fermi level at the same method's conduction edge, with the atoms at rest, counts O from ½O₂ and H from ½H₂, and has Kumagai and Oba's correction for a charge's images, as the mean over the cell's converged structures at that charge. The level is the Fermi level at which the lowest forms that were found at the two charges tie, wherever they lie in the cell. It's counted from that edge, so one in the gap is negative. D at the edge is for the Fermi level at the conduction edge, if the proton freely becomes the cell's lowest hydride or, where that was searched, its lowest hydroxyl beside two trapped electrons, which are assumed not to move. It counts H's own three modes in each. A hydride can in fact hop, which may raise it by several decades where the (+1/−1) level is in the gap, while a lower form at −1 would lower it. In, Ga and Zn count as bonded to O within 2.65, 2.35 and 2.5 Å, and to H within 2.45, 2.2 and 2.25. A bond to O is broken or made if it passes that by 0.15 Å on both sides.", "film's_making": "The film is modelled by 8 cubic, periodic and stoichiometric cells of 180 atoms, with no surface and no hydrogen of their own. A learned potential cooled each from a melt, at 10 K/ps from 1,900 to 700 K, at no pressure. r²SCAN relaxed the cells to zero pressure, though a cube keeps a shear stress of about 1 GPa, and aged them: it put a vacancy (neutral, and +2) or a proton at each O, or a hydride beside each metal atom, relaxed, undid that and relaxed again, and kept any form that was over 0.04 eV lower with no O–O or metal–metal bond. A wider search can still find lower ones. A sputtered or ALD film isn't made so, and its structure may differ.", "known_errors": "In six cells of different compositions, r²SCAN's search went on with more starts at every O and about 70% more hops, but within its limits on which minima it pairs. That moved the barrier by at most 0.04 eV (3%), and D at 300 °C by at most 0.4 of a decade. An anneal by a learned potential, of 32 ps at up to 900 K, then led to a deeper site in two, by 0.12 and 0.18 eV (9 and 15% of the barrier, and about a decade in D), or in all six, by up to 0.5, if changes that span the cell count. In 14 cells the lowest site and the two weightiest saddles were converged again in a cell eight times as large, in r²SCAN at the lower cutoff and with no new search. The heights of 27 saddles moved by 0.12 eV (root mean square; 9% of the mean barrier), and by up to 0.3, while 1 didn't converge. None of those cells was of lowered density. Some of a site's depth in a hybrid may be a gain of the film's that r²SCAN lacks. The remaining tests were of single hops in such films. At the full cutoff and with opposite finite differences, 12 hops' r²SCAN prefactors moved by 0.08 of a decade (root mean square; 20%), but the harmonic approximation itself wasn't tested. At the same structures, 31 r²SCAN barriers differed in VASP by 0.05 eV (root mean square; 6%). Against the RPA at the same structures, 36 barriers of defects with H were on average 12% lower in r²SCAN, and 7 to 8% in HSE06 and DD-PBE0, while HISS's scattered by 12%. For 24 of bare vacancies, the root mean square difference was 5% in HSE06 and DD-PBE0, 10% in r²SCAN and 14% in HISS.", "lab_check": "For H⁺ in crystalline In₂O₃, HSE06's diffusivity at 450 °C was 6 times the measured one, within our bar of 30 times, but its activation energy was 44% (0.21 eV) too high, which misses our bar of 25%. In amorphous InGaZnO₄, HSE06's diffusivity (a geometric mean of eight cells) was off from four measured ones by a factor of 12 (from the logarithms' root mean square), within the bar of 30, being about 12 times too low at 100 °C and 19 times too high at 400. Its activation energy was 54% (0.44 eV) over the slope through those four, which misses the bar of 25%, and the other methods' were 46 to 68% over. The search was widened after the first comparison, in which HSE06 had a factor of 14 and 61%. The four are from one study, by way of a later paper's figure, of films rich in H whose ratio we took to be 1:1:1, and don't lie on one line: deuterium's slope up to 200 °C is 0.89 eV, and H's from 300 °C is 1.29. In crystalline ZnO, where we set no bar as measured slopes disagree, HSE06's diffusivity at 300 °C was about 85 times two measured ones, which traps may lower. Models of films' anneals and transistors' drift that were built on like calculations have missed their tests against measurements.", "cell": {"name": "cell 5", "atoms": "In48 Ga24 O108", "side_Å": 13.2, "film's_density_g/cm³": 6.44, "defects_per_cm³": "4e+20"}, "search": "480 relaxations and 464 tried hops (14 of them in the last stage) gave 394 minima and 332 saddles that were kept. Of those, 7 sites and 13 tops were converged at 540 eV and kept, which in r²SCAN at 300 °C have 96% of the defect's time and 52% of the resistance. The main ones are given.", "lowest_sites": [{"site": "O 161 (In3)", "hydrogen": [{"nearest_O_Å": 0.971, "next_O_Å": 2.19, "between_those_O_Å": 3.05, "nearest_O's_metals": "In at 2.23 Å (6 O), In at 2.26 Å (5 O)", "Bader_charge_e": 0.57}], "film's_change": {"furthest_move": "O by 0.41 Å", "bonds_broken": "1 In–O", "bonds_made": "1 In–O"}, "over_the_lowest_eV": {"r²SCAN": 0.0, "HSE06": 0.06, "DD-PBE0": 0.06, "HISS": 0.21, "HSE06, relaxed": 0.05}, "share_of_the_defect's_time_in_r²SCAN": {"100 °C": "67%", "400 °C": "48%"}}, {"site": "O 169 (InGa2)", "hydrogen": [{"nearest_O_Å": 1.006, "next_O_Å": 1.59, "between_those_O_Å": 2.58, "nearest_O's_metals": "Ga at 1.86 Å (5 O), Ga at 1.94 Å (6 O)", "Bader_charge_e": 0.63}], "film's_change": {"furthest_move": "O by 0.58 Å", "move_over_0.5_Å": "2 O", "bonds_broken": "1 In–O", "bonds_made": "1 In–O and 1 Ga–O"}, "over_the_lowest_eV": {"r²SCAN": 0.05, "HSE06": 0.16, "DD-PBE0": 0.17, "HISS": 0.4, "HSE06, relaxed": 0.16}, "share_of_the_defect's_time_in_r²SCAN": {"100 °C": "15%", "400 °C": "15%"}}, {"site": "O 170 (InGa2)", "hydrogen": [{"nearest_O_Å": 0.987, "next_O_Å": 1.86, "between_those_O_Å": 2.8, "nearest_O's_metals": "Ga at 1.90 Å (5 O), In at 2.08 Å (5 O)", "Bader_charge_e": 0.63}], "film's_change": {"furthest_move": "Ga by 1.23 Å", "move_over_0.5_Å": "1 Ga and 3 O", "bonds_broken": "2 In–O and 1 Ga–O", "bonds_made": "1 In–O and 1 Ga–O"}, "over_the_lowest_eV": {"r²SCAN": 0.06, "HSE06": 0.0, "DD-PBE0": 0.0, "HISS": 0.0, "HSE06, relaxed": 0.0}, "share_of_the_defect's_time_in_r²SCAN": {"100 °C": "0%", "400 °C": "1%"}}], "lowest_way_across_in_r²SCAN": {"steps": 23, "sites": "O 99 (In3Ga), O 176 (In4), O 84 (In4), O 129 (In2Ga2), O 88 (In2Ga2), O 109 (InGa2), O 119 (InGa2), O 167 (In2Ga), O 175 (In3Ga), O 179 (In2Ga), O 99 (In3Ga)"}, "limiting_steps": [{"step": "the proton moves to another O", "top": "a saddle", "sites": ["In3Ga", "In4"], "H_moves_Å": 3.56, "film's_change": {"furthest_move": "O by 1.41 Å", "move_over_0.5_Å": "3 O", "bonds_broken": "3 In–O and 1 Ga–O", "bonds_made": "5 In–O"}, "hydrogen": [{"nearest_O_Å": 1.148, "next_O_Å": 1.24, "between_those_O_Å": 2.34, "nearest_O's_metals": "In at 2.10 Å (5 O), In at 2.16 Å (7 O), In at 2.28 Å (6 O), In at 2.64 Å (7 O)", "Bader_charge_e": 0.6}], "atoms_within_3.5_Å_of_the_moving_H_xyz": "H 0.00 0.00 0.00; O 1.11 0.17 0.23; O -1.17 -0.35 0.20; In 0.10 -1.28 1.66; In -0.53 1.81 -1.03; O 0.58 0.62 -2.32; In 2.16 -1.13 -1.15; O 1.06 -2.57 0.06; O -2.26 0.74 -1.83; Ga -2.93 -0.48 -0.44; O -0.96 0.08 2.95; In 2.56 1.55 0.85; O -1.25 2.86 0.71; O 1.28 2.91 -0.42; In -0.93 -0.84 -3.05; O 1.58 -0.62 2.99; O 0.91 -2.00 -2.68", "imaginary_wavenumber_cm⁻¹": 595, "over_the_lowest_site_eV": {"r²SCAN": 1.38, "HSE06": 1.34, "DD-PBE0": 1.35, "HISS": 1.43, "HSE06, relaxed": 1.35}, "prefactor_from_r²SCAN's_lowest_site_THz": {"100 °C": 110.0, "200 °C": 56.0, "300 °C": 36.0, "400 °C": 27.0}, "share_of_the_network's_resistance_in_r²SCAN": {"100 °C": "34%", "400 °C": "22%"}}, {"step": "the proton turns on its O", "top": "a saddle", "sites": ["In3Ga"], "H_moves_Å": 1.64, "film's_change": {"furthest_move": "O by 0.94 Å", "move_over_0.5_Å": "1 O", "bonds_broken": "2 In–O"}, "hydrogen": [{"nearest_O_Å": 0.975, "next_O_Å": 2.16, "between_those_O_Å": 3.12, "nearest_O's_metals": "Ga at 1.93 Å (5 O), In at 2.23 Å (7 O), In at 2.44 Å (6 O)", "Bader_charge_e": 0.56}], "atoms_within_3.5_Å_of_the_moving_H_xyz": "H 0.00 0.00 0.00; O -0.20 0.29 -0.91; O 0.60 -0.26 2.05; Ga -1.29 1.76 -0.31; In 1.60 -1.46 0.69; O -0.03 -2.33 -0.33; In -1.79 -1.21 -1.32; O -2.63 0.26 0.17; O 2.68 -0.12 -0.63; In 1.72 1.58 -1.70; O 0.21 2.76 -0.96; O -1.22 2.57 1.36", "imaginary_wavenumber_cm⁻¹": 83, "over_the_lowest_site_eV": {"r²SCAN": 1.22, "HSE06": 1.22, "DD-PBE0": 1.23, "HISS": 1.37, "HSE06, relaxed": 1.22}, "prefactor_from_r²SCAN's_lowest_site_THz": {"100 °C": 0.72, "200 °C": 0.79, "300 °C": 0.83, "400 °C": 0.85}, "share_of_the_network's_resistance_in_r²SCAN": {"100 °C": "27%", "400 °C": "7%"}, "sets_the_barrier_in": ["HSE06, relaxed"]}, {"step": "the proton moves to another O, with its O–H bond whole at the top", "top": "a saddle", "sites": ["In4", "In4"], "H_moves_Å": 2.58, "film's_change": {"furthest_move": "O by 1.20 Å", "move_over_0.5_Å": "6 O", "bonds_broken": "3 In–O", "bonds_made": "5 In–O and 1 Ga–O"}, "hydrogen": [{"nearest_O_Å": 0.962, "next_O_Å": 1.97, "between_those_O_Å": 2.67, "nearest_O's_metals": "In at 2.09 Å (5 O), In at 2.10 Å (6 O), In at 2.65 Å (6 O)", "Bader_charge_e": 0.56}], "atoms_within_3.5_Å_of_the_moving_H_xyz": "H 0.00 0.00 0.00; O -0.19 0.50 -0.80; O 0.87 0.64 1.64; In -0.43 -1.14 1.91; O -1.80 -1.35 0.32; In 1.35 -0.39 -1.90; In -0.04 2.40 0.09; O 0.76 -2.11 -0.88; In -2.82 0.32 -0.58; O 2.93 0.50 -0.82; O -2.00 2.28 -0.57; In -1.25 -2.64 -1.25; O 1.54 -2.13 1.80; In 2.86 1.22 1.08; O -1.74 0.69 2.73; O 0.04 0.48 -3.39", "imaginary_wavenumber_cm⁻¹": 265, "over_the_lowest_site_eV": {"r²SCAN": 1.23, "HSE06": 1.14, "DD-PBE0": 1.15, "HISS": 1.15, "HSE06, relaxed": 1.15}, "prefactor_from_r²SCAN's_lowest_site_THz": {"100 °C": 0.5, "200 °C": 0.6, "300 °C": 0.67, "400 °C": 0.71}, "share_of_the_network's_resistance_in_r²SCAN": {"100 °C": "11%", "400 °C": "3%"}}, {"step": "the proton turns on its O", "top": "a saddle", "sites": ["InGa2"], "H_moves_Å": 2.57, "film's_change": {"furthest_move": "O by 0.77 Å", "move_over_0.5_Å": "1 O"}, "hydrogen": [{"nearest_O_Å": 0.964, "next_O_Å": 1.88, "between_those_O_Å": 2.63, "nearest_O's_metals": "Ga at 1.87 Å (5 O), In at 2.25 Å (6 O)", "Bader_charge_e": 0.57}], "atoms_within_3.5_Å_of_the_moving_H_xyz": "H 0.00 0.00 0.00; O -0.16 -0.91 0.27; O 1.40 1.21 0.38; Ga 0.06 1.13 1.73; Ga -0.45 -1.55 -1.46; O -0.26 0.29 -2.20; O -1.28 1.76 0.56; Ga 1.06 1.41 -1.64; O -0.54 -0.40 2.79; In -1.89 -1.69 1.46; O -1.17 -3.08 -0.10; In 3.26 0.29 0.54; O 2.83 -1.72 -0.14; O -2.23 -1.55 -1.99; O 1.01 -2.06 -2.56", "imaginary_wavenumber_cm⁻¹": 505, "over_the_lowest_site_eV": {"r²SCAN": 1.16, "HSE06": 1.23, "DD-PBE0": 1.24, "HISS": 1.43, "HSE06, relaxed": 1.22}, "prefactor_from_r²SCAN's_lowest_site_THz": {"100 °C": 9.6, "200 °C": 9.7, "300 °C": 9.8, "400 °C": 9.9}, "share_of_the_network's_resistance_in_r²SCAN": {"100 °C": "1%", "400 °C": "3%"}, "sets_the_barrier_in": ["HSE06", "DD-PBE0"]}, {"step": "the proton moves to another O", "top": "a saddle", "sites": ["In2Ga", "In3Ga"], "H_moves_Å": 1.19, "film's_change": {"furthest_move": "O by 0.66 Å", "move_over_0.5_Å": "3 O", "bonds_broken": "3 Ga–O", "bonds_made": "2 In–O"}, "hydrogen": [{"nearest_O_Å": 1.201, "next_O_Å": 1.27, "between_those_O_Å": 2.42, "nearest_O's_metals": "Ga at 1.94 Å (5 O), In at 2.29 Å (5 O), In at 2.42 Å (6 O), In at 2.42 Å (7 O)", "Bader_charge_e": 0.61}], "atoms_within_3.5_Å_of_the_moving_H_xyz": "H 0.00 0.00 0.00; O -0.23 0.04 -1.18; O 0.48 -0.46 1.08; In 1.20 -1.78 -0.45; Ga -1.50 1.50 -1.23; O -1.37 2.41 0.39; In 1.43 1.09 -2.35; O -2.86 0.10 -0.76; Ga 1.85 0.18 2.34; O 2.54 -0.57 -1.52; O -0.32 -2.73 -1.53; In -0.73 -1.85 2.50; In -1.95 -1.34 -2.18; O -0.16 2.34 -2.27; O 0.32 -3.18 1.11; O -2.47 -0.26 2.36; O 3.26 -0.01 1.08", "imaginary_wavenumber_cm⁻¹": 1004, "over_the_lowest_site_eV": {"r²SCAN": 1.22, "HSE06": 1.21, "DD-PBE0": 1.22, "HISS": 1.36, "HSE06, relaxed": 1.2}, "prefactor_from_r²SCAN's_lowest_site_THz": {"100 °C": 200.0, "200 °C": 100.0, "300 °C": 67.0, "400 °C": 49.0}, "share_of_the_network's_resistance_in_r²SCAN": {"100 °C": "0%", "400 °C": "0%"}, "sets_the_barrier_in": ["r²SCAN"]}, {"step": "the proton moves to another O", "top": "a saddle", "sites": ["In4", "In3Ga"], "H_moves_Å": 1.29, "film's_change": {"furthest_move": "O by 0.65 Å", "move_over_0.5_Å": "3 O and 1 In", "bonds_broken": "2 In–O", "bonds_made": "4 In–O and 1 Ga–O"}, "hydrogen": [{"nearest_O_Å": 1.2, "next_O_Å": 1.28, "between_those_O_Å": 2.47, "nearest_O's_metals": "Ga at 1.93 Å (5 O), In at 2.20 Å (5 O), In at 2.45 Å (7 O)", "Bader_charge_e": 0.6}], "atoms_within_3.5_Å_of_the_moving_H_xyz": "H 0.00 0.00 0.00; O -0.42 -1.10 0.25; O 0.30 1.16 -0.45; In -1.61 1.62 0.52; In 0.03 -1.56 -1.85; O -0.55 1.24 2.31; O 1.96 -1.09 -1.50; Ga -2.23 -1.75 0.39; In 2.10 0.93 -1.72; O -2.87 0.13 -0.31; Ga 0.98 0.14 2.90; In 0.48 -2.69 1.87; O 2.32 1.24 2.14; O 2.13 -1.28 2.31", "imaginary_wavenumber_cm⁻¹": 1047, "over_the_lowest_site_eV": {"r²SCAN": 1.34, "HSE06": 1.31, "DD-PBE0": 1.32, "HISS": 1.41, "HSE06, relaxed": 1.31}, "prefactor_from_r²SCAN's_lowest_site_THz": {"100 °C": 810.0, "200 °C": 310.0, "300 °C": 170.0, "400 °C": 120.0}, "share_of_the_network's_resistance_in_r²SCAN": {"100 °C": "0%", "400 °C": "0%"}, "sets_the_barrier_in": ["HISS"]}], "long-range_barrier_eV": {"r²SCAN": 1.22, "HSE06": 1.23, "DD-PBE0": 1.24, "HISS": 1.41, "HSE06, relaxed": 1.22}, "its_range_across_methods": {"eV": 0.19, "percent_of_their_mean": 15}, "that_barrier_plus_the_lowest_site's_formation_energy_eV": {"r²SCAN": -0.14, "HSE06, relaxed": 0.11}, "level_(+1/−1)_between_the_lowest_forms,_with_H⁻_alone_at_−1,_from_the_conduction_edge_eV": {"r²SCAN": 1.24, "HSE06": 1.06, "DD-PBE0": 0.72, "HISS": 0.7, "HSE06, relaxed": 1.04}, "that_level_with_the_lower_of_H⁻_and_a_hydroxyl_beside_two_trapped_electrons_eV": {"r²SCAN": 1.04, "HSE06": 0.85, "DD-PBE0": 0.52, "HISS": 0.61, "HSE06, relaxed": 0.83}, "methods_agree_on_that_one's_sign": true, "note_on_it": "In r²SCAN it rests on a shallow trap, whose electrons the band may take in a larger cell.", "diffusivity": {"100 °C": {"log10_of_D_in_cm²/s": {"r²SCAN": -18.6, "HSE06": -17.5, "DD-PBE0": -17.6, "HISS": -18.3, "HSE06, relaxed": -17.6}, "range_in_decades": 1.1, "log10_of_D_at_the_edge": "the same", "proton's_over_deuteron's_in_r²SCAN": 1.5}, "200 °C": {"log10_of_D_in_cm²/s": {"r²SCAN": -14.9, "HSE06": -14.2, "DD-PBE0": -14.2, "HISS": -14.6, "HSE06, relaxed": -14.2}, "range_in_decades": 0.8, "log10_of_D_at_the_edge": "the same", "proton's_over_deuteron's_in_r²SCAN": 1.5}, "300 °C": {"log10_of_D_in_cm²/s": {"r²SCAN": -12.6, "HSE06": -12.0, "DD-PBE0": -12.0, "HISS": -12.2, "HSE06, relaxed": -12.0}, "range_in_decades": 0.6, "log10_of_D_at_the_edge": "the same", "proton's_over_deuteron's_in_r²SCAN": 1.5}, "400 °C": {"log10_of_D_in_cm²/s": {"r²SCAN": -10.9, "HSE06": -10.4, "DD-PBE0": -10.5, "HISS": -10.5, "HSE06, relaxed": -10.4}, "range_in_decades": 0.5, "log10_of_D_at_the_edge": "the same", "proton's_over_deuteron's_in_r²SCAN": 1.4}}, "Arrhenius_fit_of_D": {"activation_energy_eV": {"r²SCAN": 1.27, "HSE06": 1.17, "DD-PBE0": 1.18, "HISS": 1.3, "HSE06, relaxed": 1.19}, "log10_of_D0_in_cm²/s": {"r²SCAN": -1.4, "HSE06": -1.7, "DD-PBE0": -1.7, "HISS": -0.8, "HSE06, relaxed": -1.5}}, "notes": ["The defect was undone at 106 minima of charge +1, and the film gained under 0.05 eV at each.", "At 1 of the converged sites and tops the run in relaxed HSE06 failed or moved away, so the HSE06 single point stands in, plus the others' mean change on relaxing."], "run_times": ["rough r²SCAN relaxations of a search, in our DFT code, 110 runs (180 atoms): 41 to 493 s each on 4 vCPUs (AMD EPYC, Intel Xeon).", "rough r²SCAN searches for saddles, from guesses or nudged elastic bands, with their descents, in our DFT code, 190 runs (181 atoms): 102 to 4,309 s each on 4 vCPUs (AMD EPYC, Intel Xeon).", "rough r²SCAN nudged elastic bands with twice the images, and their saddles and descents, in our DFT code, 2 runs (181 atoms): 2,071 to 4,771 s each on 8 vCPUs (Intel Xeon).", "rough r²SCAN searches for saddles, from guesses or nudged elastic bands, with their descents, in our DFT code, 14 runs (181 atoms): 87 to 411 s each on 8 vCPUs (AMD EPYC).", "rough r²SCAN relaxations of a search, in our DFT code, 2 runs (180 atoms): 42 to 52 s each on 8 vCPUs (AMD EPYC).", "r²SCAN relaxation and single point, in our DFT code, 7 runs (181 atoms): 198 to 1,098 s each on 8 vCPUs (AMD EPYC, Intel Xeon).", "single points in HSE06, DD-PBE0, HISS, with the search for lower states, in our DFT code, 19 runs (181 atoms): 40 to 73 s each on one H100.", "HSE06 relaxation and single point, in our DFT code, 7 runs (181 atoms): 24 to 31 s each on one H100.", "the whole cell's rough r²SCAN force constants, by finite differences, in our DFT code, 17 runs (181 atoms): 151 to 209 s each on one H100.", "r²SCAN saddle search and single point, in our DFT code, 13 runs (181 atoms): 223 to 1,411 s each on 8 vCPUs (AMD EPYC, Intel Xeon).", "HSE06 saddle search and single point, in our DFT code, 12 runs (181 atoms): 33 to 84 s each on one H100.", "the whole cell's rough r²SCAN force constants, by finite differences, in our DFT code, 3 runs (181 atoms): 9,622 to 10,831 s each on 4 vCPUs (AMD EPYC).", "single points in HSE06, DD-PBE0, HISS, with the search for lower states, in our DFT code (181 atoms): 2,268 s on 16 vCPUs (Intel Xeon).", "HSE06 saddle search and single point, in our DFT code (181 atoms): 1,004 s on 16 vCPUs (Intel Xeon).", "the molecule H₂ in each method, in our DFT code (2 atoms): 61 s on one H200."]}